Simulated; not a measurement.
{"formula": "BaZnSn", "space_group": "P6_3/mmc", "property": "Seebeck coefficient against doping and temperature", "of": {"carriers": "holes"}, "method": {"name": "Boltzmann equation at a constant relaxation time, on r²SCAN's bands with spin–orbit coupling", "program": "The DFT code and BoltzTraP2 26.3.1", "known_error": "In our tests on six undoped semimetals at 300 K, it had the wrong sign in four, and missed the measured coefficients by 9 to 177 μV/K. In later tests with the DFT code on ScAs and WSi₂, whose bands overlap by over 1 eV, it had the right signs, and missed their small coefficients by up to 7 μV/K. Our only test on a doped crystal whose bands overlap by over 0.1 eV in r²SCAN was Cu₃SbSe₄, which is really a semiconductor, and there it missed measured coefficients by up to 340 μV/K. Our checks add no k-points between the lines that a note describes, so a value can occasionally be off by several times what they show, above all where many bands cross near an edge, as in a supercell."}, "notes": ["Each mass is that of one parabolic band with as many holes and the same conductivity or Seebeck coefficient. Those are of the holes alone, and count the undoped crystal's own among them.", "The values without an axis are for grains of all orientations side by side.", "While one sign of carrier conducts, the coefficient depends on how the relaxation time changes with energy, and not on its length. The second set of values has scattering in proportion to the density of states, which in doped crystals missed measurements by more, nearly always falling short, and sometimes had the wrong sign. Among undoped semimetals it had the measured sign in CoSi, NbP, NbAs, TaAs and ScAs, but on r²SCAN's bands not in Fe₂VAl.", "Doping only moves the Fermi level in the static crystal's bands, which is crude at 10²¹ per cm³. Phonon drag and polarons are left out, and whether the crystal can be so doped or so heated isn't calculated."], "caution": "Some of these results are doubtful; see the notes after them.", "structure": {"cell": {"a": 4.692, "c": 9.977}, "sites": [["Ba", "2a", 0, 0, 0], ["Zn", "2c", "1/3", "2/3", 0.25], ["Sn", "2d", "1/3", "2/3", 0.75]], "relaxed_in": "r²SCAN", "starting_structure": "a measured one from the Crystallography Open Database"}, "values": {"net_doping_per_cm3": [1e+18, 1e+19, 1e+20, 1e+21], "seebeck_coefficient_microvolt_per_K": {"300 K": [-6, -6, -4, 14], "600 K": [-9, -9, -6, 28], "900 K": [-9, -9, -4, 38]}, "seebeck_coefficient_with_scattering_by_density_of_states_microvolt_per_K": {"300 K": [16, 16, 18, -16], "600 K": [32, 32, 32, -9], "900 K": [36, 36, 34, 0]}, "seebeck_coefficient_by_axis_microvolt_per_K": {"a": {"300 K": [-2, -2, 0, 15], "600 K": [-2, -1, 2, 30], "900 K": [0, 1, 5, 42]}, "c": {"300 K": [-37, -37, -38, -7], "600 K": [-66, -66, -66, -26], "900 K": [-86, -86, -86, -42]}}, "conductivity_over_relaxation_time_1e18_per_ohm_m_s": {"300 K": [46, 46, 46, 57], "600 K": [48, 48, 47, 58], "900 K": [51, 51, 50, 59]}, "conductivity_over_relaxation_time_by_axis_1e18_per_ohm_m_s": {"a": {"300 K": [61, 61, 61, 82], "600 K": [63, 63, 63, 82], "900 K": [67, 67, 68, 85]}, "c": {"300 K": [17, 17, 15, 7.7], "600 K": [17, 17, 15, 7.9], "900 K": [17, 17, 16, 8.9]}}, "undoped_seebeck_coefficient_microvolt_per_K": {"300 K": -6, "600 K": -9, "900 K": -9}, "undoped_seebeck_coefficient_with_scattering_by_density_of_states_microvolt_per_K": {"300 K": 16, "600 K": 32, "900 K": 36}, "undoped_seebeck_coefficient_by_axis_microvolt_per_K": {"a": {"300 K": -2, "600 K": -2, "900 K": 0}, "c": {"300 K": -37, "600 K": -66, "900 K": -86}}, "undoped_conductivity_over_relaxation_time_1e18_per_ohm_m_s": {"300 K": 46, "600 K": 48, "900 K": 51}, "undoped_conductivity_over_relaxation_time_by_axis_1e18_per_ohm_m_s": {"a": {"300 K": 61, "600 K": 63, "900 K": 67}, "c": {"300 K": 17, "600 K": 17, "900 K": 17}}, "undoped_carriers_of_each_sign_per_cm3": {"300 K": 3.2e+20, "600 K": 3.6e+20, "900 K": 4.3e+20}, "fermi_level_below_the_valence_band_top_eV": {"300 K": [0.56, 0.56, 0.58, 0.81], "600 K": [0.57, 0.57, 0.59, 0.8], "900 K": [0.58, 0.59, 0.6, 0.79]}, "conductivity_mass_in_electron_masses": {"300 K": [0.31, 0.31, 0.32, 0.49], "600 K": [0.33, 0.33, 0.34, 0.5], "900 K": [0.36, 0.37, 0.38, 0.52]}, "seebeck_mass_in_electron_masses": {"300 K": [0.42, 0.42, 0.43, 0.46], "600 K": [0.42, 0.42, 0.43, 0.55], "900 K": [0.45, 0.45, 0.46, 0.62]}, "highest_power_factor_over_relaxation_time_1e10_W_per_m_K2_s": {"300 K": 1.1, "600 K": 4.5, "900 K": 8.6}, "doping_at_that_power_factor_per_cm3": {"300 K": 1e+21, "600 K": 1e+21, "900 K": 1e+21}, "seebeck_coefficient_at_that_power_factor_microvolt_per_K": {"300 K": 14, "600 K": 28, "900 K": 38}, "overlap_of_these_bands_eV": 0.71}, "ground_state": {"method": "r²SCAN", "program": "dft", "energy_above_hull_meV_per_atom": 0, "magnetic_order": "none"}, "notes_on_the_results": {"notes": ["The undoped crystal's own electrons and holes change the coefficient by 10 μV/K or more up to 10²⁰ per cm³ at 300 K, up to 10²⁰ at 600 K and up to 10²¹ at 900 K, and the second set's often at heavier doping and lower temperature too. Those values, of which some even have their sign reversed, hang on the overlap, and on giving electrons and holes the same relaxation time. r²SCAN can close a real gap.", "The bands have an overlap of 0.71 eV, against an overlap of 0.57 eV without spin–orbit coupling. A narrow gap or an overlap can change much with the method, and these results with it.", "Within 0.3 eV of their top, the valence bands have maxima at Γ (one valley) and at Γ (one valley, 0.26 eV lower).", "The sums count the calculated bands' states within 1.2 eV of the band edges, with BoltzTraP2's limit on the Fermi function's argument (fd._FD_XMAX) set to 60. For the second set, our script finds the mean squared velocity at each energy in bins of 0.005 meV, on up to eight randomly shifted k-meshes.", "BoltzTraP2 interpolated the bands from 2,071 k-points that symmetry leaves distinct, and misses further points near the edges by about 2 meV. The crystal's lattice planes lie up to 10.0 Å apart, so each k-point near a band edge was put on a line of 16 across the zone, at right angles to those planes. As a check, the sums were repeated with lines of half as many, and with a Fourier series that is smoother from one line to the next, and on a coarser mesh of the interpolated bands, each time with other random shifts. That changes the given tables of Seebeck coefficients and conductivities by 2% or less, with a coefficient's size taken as at least 86 μV/K and at most 500.", "If the real crystal has a gap, even HSE06 may leave it too narrow or closed, since the structure was relaxed without one, which can move the bonds that set it.", "The undoped values hang on the overlap, and the coefficient above all on the assumption that electrons and holes have the same relaxation time. At 300, 600 and 900 K the two sets disagree even in its sign, so the bands alone don't settle it.", "The highest power factor is sought among the dopings of 10¹⁷ to 10²¹ per cm³ that give the coefficient the carriers' own sign, and leave the Fermi level within 0.5 eV of the overlap. At 300, 600 and 900 K it is still rising at one of those limits. At 300, 600 and 900 K its coefficient is under 100 μV/K in size, so the carriers' own conduction of heat would leave a poor thermoelectric."]}, "run_times": {"this_property": ["r²SCAN+SOC single point with band energies, 4 runs (6 atoms, 405 k-points): from 28 s (bands at 158 k-points) to 44 s (bands at 244 k-points) on 16 vCPUs (AMD EPYC), summing to 2.3 min.", "r²SCAN+SOC single point with band energies, 6 runs (6 atoms, 405 k-points): from 4.1 min (bands at 241 k-points) to 5.7 min (bands at 240 k-points) on 4 vCPUs (Intel Xeon), summing to 28 min.", "BoltzTraP2, band interpolation and Boltzmann transport, 4 runs (6 atoms, 9 bands): from 70 s to 2.6 min (both of those: 2,071 irreducible k-points) on 4 vCPUs (AMD EPYC), summing to 7.8 min.", "BoltzTraP2, band interpolation and search for valleys (6 atoms, 9 bands, 633 irreducible k-points): 22 s on 4 vCPUs (Intel Xeon).", "Together these used 3.0 vCPU-hours."]}}